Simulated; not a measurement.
{"formula": "AgZnPS4", "space_group": "Pna2_1", "property": "point defect", "of": {"defect": "F on S's site", "site": ["S", "4a", 0.168, 0.9465, 0.8549]}, "method": {"name": "HSE06 supercell at one k-point, with the atoms held where r²SCAN left them after a search in PBEsol, and corrected for its size", "program": "VASP 6.6.1, with our DFT code for the band gap and the permittivities, and pydefect 0.10.1 for the correction"}, "notes": ["Only the nearest neighbours are listed, so longer bonds may be left out.", "The remaining notes are on the crystal's structure and ground state.", "r²SCAN puts Cu's and Ag's filled d levels too high, so such a compound's gap is typically 0.6 to 1.1 eV too narrow, and can close."], "caution": "Some of these results are doubtful; see the notes after them.", "structure": {"cell": {"a": 12.589, "b": 7.609, "c": 6.117}, "sites": [["Ag", "4a", 0.0731, 0.2195, 0], ["Zn", "4a", 0.1589, 0.4846, 0.4966], ["P", "4a", 0.0952, 0.7314, 0.9945], ["S", "4a", 0.0624, 0.2326, 0.4133], ["S", "4a", 0.113, 0.7482, 0.3295], ["S", "4a", 0.168, 0.9465, 0.8549], ["S", "4a", 0.1696, 0.5099, 0.881]], "relaxed_in": "r²SCAN", "starting_structure": "a measured one from the Crystallography Open Database"}, "values": {"host_band_gap_eV": 3.4, "stable_charges": [1, -1], "transition_levels": [{"charges": "+1/-1", "above_valence_band_eV": 2.02, "below_conduction_band_eV": 1.37}]}, "ground_state": {"method": "r²SCAN", "program": "our DFT code", "energy_above_hull_meV_per_atom": 0, "magnetic_order": "none"}, "notes_on_the_results": {"notes": ["Charges from +1 to −1 were calculated, in a supercell of 56 atoms whose images lie 9.8 Å apart. There, at one mean-value k-point, away from Γ, VASP relaxed 13 defect structures with PBEsol, and then, with r²SCAN, the best at each charge that the defect held. A relaxation stops, often at its first step in the second functional, once it is predicted to gain under 4 meV more in the first or 8 meV in the second, and that gain is counted. One that runs out of steps may have up to 50 meV left. The size correction (after Kumagai and Oba) uses a static permittivity of 8.4 to 8.7 by axis. Of three sites it is on the one that is lowest at a charge of +1, by 0.22 and 0.25 eV in PBEsol. Its other charges were started only there, and on another site its levels may differ. Of the four sites that S has, only three were calculated.", "VASP then ran HSE06 on three of the defect's structures and on the perfect cell, with the atoms held. Those are the states that were stable in r²SCAN or might become so, and the hybrid hasn't tested any other charge. The valence-band top is the perfect cell's highest level, moved by r²SCAN's step from its k-point to the true top, and the gap of 3.4 eV is HSE06's by our DFT code.", "As the Fermi level rises through the gap, the defect's charge goes from +1 to −1. (+1/−1) lies 2.02 eV above the valence-band top and 1.37 eV below the conduction-band bottom. It takes more than one electron at once (negative U), and there the charge 0 lies 0.46 eV higher.", "Counting from the valence-band top, the study from r²SCAN's energies, in the same gap, has (+1/−1) at 1.87 eV.", "At a charge of +1, it has 1 P at 1.60 Å, where S had 1 P at 2.06 Å, 1 Zn at 2.36 Å and 1 Ag at 2.56 Å (of which 1 Ag is now 3.50 Å away and 1 Zn is now 3.37 Å away), and lies 0.6 Å off the site, and one Zn atom has moved 0.7 Å away from the defect's site. At a charge of −1, it has 1 Zn at 1.88 Å and 1 Ag at 2.32 Å, where S had 1 P at 2.06 Å, 1 Zn at 2.36 Å and 1 Ag at 2.56 Å (of which 1 P is now 2.80 Å away), and lies 1.0 Å off the site.", "HSE06 often makes so wide a gap too narrow, by a few tenths of an eV or, in the widest, by over 2 eV, so levels may lie further from one edge or both than is given, and one just inside the true gap may be missed."], "on_the_method": {"known_error": "Twenty donors' levels were 0.13 eV from measured ones on average, but the eight deeper than 0.1 eV were 0.3 off and the worst 1.2."}}, "run_times": {"this_property": ["Our DFT code, r²SCAN single point (28 atoms, 18 k-points): 26 s on 4 vCPUs (AMD EPYC).", "Our DFT code, HSE06 single point with band energies (28 atoms, 18 k-points, bands at 5 k-points): 3.5 min on 32 vCPUs (AMD EPYC).", "Our DFT code, r²SCAN single point with band energies (28 atoms, 32 k-points, bands at 4 k-points): 37 s on 4 vCPUs (AMD EPYC).", "Our DFT code, r²SCAN DFPT Γ-point phonons, permittivity and Born charges with their ground state (28 atoms, 36 k-points, further k-points of its own for the field's response): 5.1 min on 16 vCPUs (AMD EPYC).", "pydefect, finite-size charge corrections, 14 runs: 2 to 3 s each on 4 vCPUs, summing to 34 s.", "Its runs, timed or not, include those on the perfect crystal, and the semilocal search for the defect's structures."]}}